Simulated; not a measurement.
{"formula": "C4H9Br2NO2", "space_group": "P2_12_12_1", "property": "band gap", "method": {"name": "HSE06, without phonons or spin–orbit coupling, but for the values that name the coupling", "program": "dft", "known_error": "In our tests on crystals of molecules or rare-gas atoms, HSE06's gap was 2 to 4.6 eV narrower than our G₀W₀'s and 3.8 narrower than one measured band gap, though 0.3 above one edge of absorption."}, "notes": ["HSE06's band edges were sought on its k-mesh, at points where the ground state's bands lie at or near their edges, and where its own levels pointed to a narrower gap. So a place that symmetry doesn't fix is usually taken from those bands, and is only rough.", "The change that spin–orbit coupling makes to the gap is from HSE06 made self-consistent with it.", "Coordinates of k are in the reciprocal axes of the conventional cell."], "values": {"band_gap_eV": 5.65, "gap_type": "indirect, but nearly direct", "valence_top_at": "near k = (0.2, 0, 0)", "conduction_bottom_at": "zone-boundary point k = (0.5, 0, 0.5)", "least_direct_gap_eV": 5.66, "least_direct_gap_at": "near k = (0.4, 0, 0)", "band_gap_with_spin_orbit_eV": 5.52, "gap_type_with_spin_orbit": "direct", "valence_top_with_spin_orbit_at": "near k = (0.4, 0, 0)", "conduction_bottom_with_spin_orbit_at": "near k = (0.4, 0, 0)", "least_direct_gap_with_spin_orbit_eV": 5.52}, "structure": {"cell": {"a": 5.163, "b": 11.712, "c": 13.793}, "sites": [["C", "4a", -0.0039, 0.1505, 0.2001], ["C", "4a", 0.0878, 0.5293, 0.2799], ["C", "4a", 0.1511, 0.7967, 0.9282], ["C", "4a", 0.2113, 0.191, 0.2666], ["H", "4a", 0.0614, 0.6341, 0.4478], ["H", "4a", 0.0361, 0.3298, 0.5951], ["H", "4a", 0.1426, 0.704, 0.9359], ["H", "4a", 0.1061, 0.2523, 0.0823], ["H", "4a", 0.1736, 0.705, 0.2887], ["H", "4a", 0.157, 0.52, 0.2059], ["H", "4a", 0.2106, 0.8372, 0.9955], ["H", "4a", 0.2321, 0.5014, 0.3322], ["H", "4a", 0.2456, 0.875, 0.5827], ["O", "4a", 0.0891, 0.7673, 0.7369], ["O", "4a", 0.1517, 0.1734, 0.3584], ["N", "4a", 0.0817, 0.1661, 0.0987], ["Br", "4a", 0.0947, 0.4337, 0.0217], ["Br", "4a", 0.206, 0.9242, 0.2094]], "relaxed_in": "r²SCAN+rVV10", "starting_structure": "a measured one from the Crystallography Open Database"}, "ground_state": {"method": "r²SCAN+rVV10", "program": "dft", "energy_above_hull_meV_per_atom": 190, "band_gap_eV": 4.67, "magnetic_order": "none"}, "run_times": {"this_property": ["HSE06 single point with band energies (72 atoms, 6 k-points, bands at 8 k-points): 24 s on 32 vCPUs (AMD EPYC).", "r²SCAN+SOC single point with band energies (72 atoms, 8 k-points, with a search for the band edges over many further k-points): 1.7 min on 16 vCPUs (Intel Xeon).", "HSE06+SOC single point with band energies (72 atoms, 6 k-points, bands at 5 k-points): 11 min on 32 vCPUs (Intel Xeon).", "r²SCAN single point, 2 runs (72 atoms): 15 s (12 k-points) and 56 s (60 k-points) on 16 vCPUs (Intel Xeon).", "r²SCAN single point with band energies, 3 runs (72 atoms, 12 k-points): from 42 s (bands at 12 k-points) to 72 s (bands at 58 k-points) on 16 vCPUs (Intel Xeon), summing to 2.7 min.", "Together these used 7.7 vCPU-hours."]}}